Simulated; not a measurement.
{"formula": "Mg5Au4Bi", "space_group": "P4/mmm", "property": "electric field gradients and quadrupole couplings", "method": {"name": "r²SCAN", "program": "dft", "known_error": "In our tests on 74 crystals, 83 quadrupole couplings of various elements lay typically 10% from the measured ones, and within 25% four times in five, though small ones can be far off."}, "notes": ["The gradients are for atoms at rest. Vzz is the tensor's principal value of largest size. A coupling is the size of eQVzz/h, for the isotope's tabulated quadrupole moment Q (Stone, IAEA, INDC(NDS)-0833, 2021, and for Bi arXiv:2503.19488). A site's number counts its element's sites in the structure's order. The gradients are calculated with harder PAW data than usual, which can change the gradients at elements other than Bi by about a tenth.", "Spin–orbit coupling is left out, which can move the gradients at and beside Au and Bi. In our tests it moved some heavy elements' by next to nothing, and Bi's in Bi₂Se₃ by over half."], "caution": "Some of these results are doubtful; see the notes after them.", "structure": {"cell": {"a": 3.32, "c": 17.554}, "sites": [["Mg", "1a", 0, 0, 0], ["Mg", "2g", 0, 0, 0.1818], ["Mg", "2g", 0, 0, 0.3618], ["Au", "2h", 0.5, 0.5, 0.0912], ["Au", "2h", 0.5, 0.5, 0.2737], ["Bi", "1d", 0.5, 0.5, 0.5]], "relaxed_in": "r²SCAN", "starting_structure": "a calculated one from the Alexandria database"}, "values": {"sites": {"Mg1": {"Vzz_1e21_V_per_m2": -0.01}, "Mg2": {"Vzz_1e21_V_per_m2": 0.14, "asymmetry": 0.0, "isotope": "25Mg", "quadrupole_coupling_size_MHz": 0.681, "highest_NQR_line_MHz": 0.204}, "Mg3": {"Vzz_1e21_V_per_m2": 0.57, "asymmetry": 0.0, "isotope": "25Mg", "quadrupole_coupling_size_MHz": 2.73, "highest_NQR_line_MHz": 0.819}, "Au1": {"Vzz_1e21_V_per_m2": null}, "Au2": {"Vzz_1e21_V_per_m2": null}, "Bi": {"Vzz_1e21_V_per_m2": -26.7, "asymmetry": 0.0, "Vzz_axis": "along c", "isotope": "209Bi", "quadrupole_coupling_size_MHz": 273, "highest_NQR_line_MHz": 45.5}}}, "ground_state": {"method": "r²SCAN", "program": "dft", "energy_above_hull_meV_per_atom": 39, "magnetic_order": "none"}, "notes_on_the_results": {"notes": ["In 10²¹ V/m², Vzz comes out as −3.56 (asymmetry 0.00) at Au1 and +2.63 (asymmetry 0.00) at Au2. That isn't given as a value, since it changes much with the k-points.", "At Bi, a coarser mesh of k-points changes the gradient by 7%.", "By Löwdin's projections, Bi's p orbital along the axis of Vzz holds 1.52 electrons, and the two across it 1.18 each on average. These counts move charge from anions to cations, so they compare only between sites with like neighbours, and to about 0.03 electron. In our tests such counts followed large changes of a gradient, but not always those of about 10%.", "At Mg1, Mg2 and Mg3, a coarser mesh of k-points may change the gradient by up to a quarter, or by 0.04 × 10²¹ V/m² where it is small.", "At Mg1 the asymmetry comes out as 0.00, and 25Mg's coupling and highest NQR line as 0.054 and 0.016 MHz. Only Vzz is given as a value, and it shows only that the gradient is near zero, since in a metal so small a one may be mostly the k-mesh's noise."]}, "run_times": {"this_property": ["r²SCAN single point with electric field gradients (10 atoms, 2,028 k-points, 800 eV cutoff): 32 s on 16 vCPUs (AMD EPYC).", "r²SCAN single point with electric field gradients (10 atoms, 968 k-points, 800 eV cutoff): 75 s on 4 vCPUs (AMD EPYC).", "r²SCAN single point (10 atoms, 484 k-points): 25 s on 4 vCPUs (AMD EPYC).", "Together these used 15 vCPU-minutes."]}}